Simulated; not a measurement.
{"formula": "Ba4TiSb4", "space_group": "P4_2/nmc", "property": "point defect", "of": {"defect": "K on Ba's site"}, "method": {"name": "DD-RSH-CAM supercell at one k-point, with the atoms held where r²SCAN+rVV10 left them after a search in PBEsol, and corrected for its size", "program": "VASP 6.6.1, with our DFT code for the band gap and the permittivities, and pydefect 0.10.1 for the correction", "known_error": "Four deep acceptors' levels were 0.4 to 1.2 eV deeper than measured."}, "notes": ["Charges from +1 to −1 were calculated, in a supercell of 54 atoms whose images lie 10.0 Å apart. There, at one mean-value k-point, away from Γ, VASP relaxed eight defect structures with PBEsol, and then, with r²SCAN+rVV10, the best at each charge that the defect held. A relaxation stops, often at its first step in the second functional, once it is predicted to gain under 4 meV more in the first or 8 meV in the second, and that gain is counted. One that runs out of steps may have up to 50 meV left. The size correction (after Kumagai and Oba) uses a static permittivity of 16.5 to 17.0 by axis.", "The exact exchange is cut off at 8.0 Å, the radius of a sphere of the supercell's volume, but the nearest images lie only 10.0 Å apart. A bond's or an ion's electrons spread over an Å or two, so they partly exchange with their own copies, which lowers the valence band, and can put a level in DD-RSH-CAM too high in the gap by perhaps 0.2 eV.", "The remaining notes are on the crystal's structure and ground state.", "Without spin–orbit coupling, a narrow gap in r²SCAN+rVV10 of a compound of Sb, Te, Hg or Tl can be too wide as well as too narrow.", "With spin–orbit coupling a gap in r²SCAN+rVV10 is usually too narrow, so it needn't be nearer the real one than the gap without."], "caution": "Some of these results are doubtful; see the notes after them.", "values": {"stable_charges": null, "transition_levels": null}, "structure": {"origin_choice": 2, "cell": {"a": 9.975, "c": 7.267}, "sites": [["Ba", "8g", 0.25, 0.0228, 0.5653], ["Ti", "2a", 0.75, 0.25, 0.75], ["Sb", "8g", 0.25, 0.5249, 0.0484]], "relaxed_in": "r²SCAN+rVV10", "starting_structure": "a calculated one from the Alexandria database"}, "ground_state": {"method": "r²SCAN+rVV10", "program": "our DFT code", "energy_above_hull_meV_per_atom": 17, "magnetic_order": "none"}, "notes_on_the_results": {"notes": ["VASP then ran DD-RSH-CAM on four of the defect's structures and on the perfect cell, with the atoms held. Those are the states that were stable in r²SCAN or might become so, and the hybrid hasn't tested any other charge. The valence-band top is the perfect cell's highest level, moved by r²SCAN's step from its k-point to the true top, and the gap of 1.2 eV is DD-RSH-CAM's by our DFT code. These values leave out spin–orbit coupling, which narrows the ground state's gap by 0.15 eV. DD-RSH-CAM's share of exact exchange falls from 100% at short range to 11% at long range, which is the inverse of the crystal's electronic permittivity, and is half way between at 0.4 Å. Where a band edge is made of d levels whose shell isn't full, DD-RSH-CAM's gap can be far too wide: by 1 to 3 eV in the monoxides from MnO to NiO (Liu et al., 2020, J. Phys.: Condens. Matter 32, 015502). In our tests it is 0.7 eV too wide in TiO₂, whose shell is empty, and in LiCoO₂, whose cobalt has no moment, it is 6.5 eV where HSE06 gives 4.2.", "Its levels in DD-RSH-CAM aren't settled, since not every run finished soundly.", "Counting from the valence-band top, the study from r²SCAN+rVV10's energies, in HSE06's gap of 1.1 eV, has (0/−1) at 0.12 eV. That puts (0/−1) 0.97 eV below HSE06's conduction-band bottom.", "These further numbers aren't settled. By DD-RSH-CAM's own states, at 0 and −1, (0/−1) lies 0.24 eV above the valence-band top.", "The remaining notes are on the crystal's structure and ground state.", "Another structure of this formula, one built by analogy with a form of Ba₄TiAs₄, in space group P-43n, lies 17 meV per atom below the crystal."]}, "run_times": {"this_property": ["Our DFT code, r²SCAN DFPT permittivity and Born charges with their ground state (18 atoms, 54 k-points, further k-points of its own for the field's response): 1.9 min on 16 vCPUs (Intel Xeon).", "Our DFT code, RPA@r²SCAN dielectric matrix at one q-point with its ground state (18 atoms, 2 k-points, 3,017 empty bands, 100 eV screening cutoff): 2.5 min on 16 vCPUs (AMD EPYC).", "Our DFT code, DD-RSH-CAM single point (18 atoms, 36 k-points): 3.8 min on 32 vCPUs (Intel Xeon).", "Our DFT code, DD-RSH-CAM's screened stand-in single point with band energies (18 atoms, 36 k-points, bands at 5 k-points): 7.2 min on 32 vCPUs (Intel Xeon).", "Our DFT code, r²SCAN single point, 2 runs (18 atoms): 16 s (16 k-points) and 27 s (54 k-points) on 4 vCPUs (AMD EPYC).", "Our DFT code, r²SCAN single point with band energies, 3 runs (18 atoms, 54 k-points): from 12 s (bands at 9 k-points) to 19 s (bands at 38 k-points) on 16 vCPUs (AMD EPYC), summing to 43 s.", "Our DFT code, HSE06 single point with band energies (18 atoms, 36 k-points, bands at 5 k-points): 5.9 min on 32 vCPUs (Intel Xeon).", "Our DFT code, r²SCAN single point with band energies (18 atoms, 36 k-points, bands at 4 k-points): 32 s on 4 vCPUs (Intel Xeon).", "Our DFT code, r²SCAN DFPT Γ-point phonons, permittivity and Born charges with their ground state (18 atoms, 54 k-points, further k-points of its own for the field's response): 1.8 min on 16 vCPUs (AMD EPYC).", "pydefect, finite-size charge corrections, 14 runs: 2 to 3 s each on 4 vCPUs, summing to 33 s.", "Its runs, timed or not, include those on the perfect crystal, and the semilocal search for the defect's structures."]}}